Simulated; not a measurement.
{"formula": "Pd2Se3", "space_group": "R-3c", "property": "plasma frequency and Fermi velocity", "method": {"name": "r²SCAN", "program": "The DFT code and BoltzTraP2 26.3.1", "known_error": "In our tests on 28 metals, its plasma frequencies missed the measured ones by 13% in the median and were mostly too high, most of all in the magnets Fe and FeSn, at 1.7 and 2.6 times the measured."}, "notes": ["BoltzTraP2 interpolated the bands from 288 irreducible k-points. The sums over the Fermi surface are at 300 K, without spin–orbit coupling. The plasma frequency is Drude's, unscreened. All electrons are taken to have one mean free path λ, which isn't calculated. Correlations that make electrons heavier are left out."], "values": {"plasma_frequency_eV": 3.51, "rms_fermi_velocity_1e5_m_per_s": 4.56, "resistivity_times_mean_free_path_1e-16_ohm_m2": 19.1, "lowest_plasma_frequency_eV": 3.47, "highest_plasma_frequency_eV": 3.52, "resistivity_times_mean_free_path_along_best_axis_1e-16_ohm_m2": 18.5, "resistivity_times_mean_free_path_along_worst_axis_1e-16_ohm_m2": 20.3}, "structure": {"cell": {"a": 6.479, "c": 16.862}, "sites": [["Pd", "12c", 0, 0, 0.153], ["Se", "18e", 0.3055, 0, 0.25]], "relaxed_in": "r²SCAN", "starting_structure": "a calculated one from the Alexandria database"}, "ground_state": {"method": "r²SCAN", "program": "dft", "energy_above_hull_meV_per_atom": 56, "magnetic_order": "none"}, "notes_on_the_results": {"notes": ["The plasma frequency is 3.52 eV in the ab plane and 3.47 along c, with a root mean square of 3.51. On their own k-mesh, these sums have 0.46 states per eV and atom at the Fermi level.", "The resistivity times λ is 18.5 × 10⁻¹⁶ Ω m² in the ab plane and 20.3 along c, with a harmonic mean of 19.1.", "The remaining notes are on the crystal's structure and ground state.", "Another structure of this formula, one from OQMD in space group Pmmn, lies 46 meV per atom below the crystal."]}, "run_times": {"this_property": ["r²SCAN single point with band energies (10 atoms, 6×6×6 k-mesh, bands at 44 k-points): 17 s on 4 vCPUs (AMD EPYC).", "r²SCAN single point with band energies, 4 runs (10 atoms, 6×6×6 k-mesh): from 11 s (bands at 116 k-points) to 25 s (bands at 320 k-points) on 16 vCPUs (AMD EPYC), summing to 68 s.", "BoltzTraP2, band interpolation and Boltzmann transport, 3 runs (10 atoms, 5 bands): from 4 s (44 irreducible k-points) to 5 s (288 irreducible k-points) on 4 vCPUs (AMD EPYC), summing to 13 s.", "Together these used 20 vCPU-minutes."]}}